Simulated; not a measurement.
{"property": "adsorption energy", "adsorbate": "EtSH", "adsorbate_name": "ethanethiol", "adsorbate_formula": "C2H6S", "surface": "a free monolayer of h-BN", "series": ["Adsorption of EtSH on layered materials, changing the material"], "definition": "The energy of the slab with one adsorbate, less those of the relaxed clean slab and the free adsorbate, so that a negative one means binding. It has no zero-point, thermal or spin–orbit term.", "method": "Plane-wave PAW DFT, with a dipole correction and Gaussian smearing of 0.01 eV, extrapolated to none. r²SCAN+rVV10 relaxed the slabs at a cutoff of 570 eV with the Γ point. rev-vdW-DF2, RPBE-D3, HSE06-D3 and ωB97M-V are self-consistent single points on those structures, at 510 eV (570 for ωB97M-V). D3 is the dftd3 library's, with zero damping for RPBE and Becke–Johnson damping for HSE06. The free adsorbate is in a box, at Γ, relaxed from a conformer that the learned potential OrbMol chose. The DFT code's cutoffs are the middle of a smooth edge, and its single points have its search for lower electronic states. The slab's runs have no spin, and that with the adsorbate was tested for a magnetic state.", "slab": "The sheet has the bulk crystal's lattice, and one atom is held so that it can't drift. Its cell has 25 B and 25 N, and one adsorbate on one side, which is 0.74 per nm².", "search": "The learned potential PET-MAD with D3 proposed poses from 80 starts and 48 further moves. DFT took a few steps in 10 trials, and went on to relax 4. The search was for the whole molecule, and didn't look for its reactions, whose products may lie much lower. Starts were put in contact, so a barrier may lie between the gas and a structure here.", "known_errors": "Against 9 measured energies of hydrocarbons, N₂ and CO on graphite or graphene, r²SCAN+rVV10 passed our check. It missed them by 0.01 eV on average (3% of their mean), and changes between like cases by 0.02 eV (7%). The other methods' errors in the energies were 6% in rev-vdW-DF2 and 6% in RPBE-D3. None of those adsorbates had S, so this case counts as unchecked. In 76 adsorptions of molecules on silicon and, less often, its oxide and nitride, mostly weak ones, the mean differences from our values corrected to CCSD(T) were 8% (0.05 eV) for r²SCAN+rVV10, 10% for rev-vdW-DF2, 12% for ωB97M-V, 15% for RPBE-D3 and 17% for HSE06-D3. In 70 random cases, two searches that were at least as thorough as this one differed by over 0.05 eV in five (by up to 1.2 eV, or about 50%), and in a sixth only one of them found a minimum with the molecule whole. So a lower structure is missed in a few per cent or more. In 25 cases, 1.3 to 2 times the area moved the energy by 0.02 eV on average (1%), and 0.19 at most. In 27 cases on nine crystalline faces, a slab half as thick again moved it by 0.01 eV on average (1%) and 0.08 at most, but on rutile TiO₂(110) the thickness moved it by up to 0.3 eV (12%).", "adsorption_energy_eV": {"r²SCAN+rVV10": -0.31, "rev-vdW-DF2": -0.3, "RPBE-D3": -0.32, "HSE06-D3": -0.34, "ωB97M-V": -0.36}, "agreement": "The 5 functionals agree on the sign. They span 0.06 eV, or 19% of r²SCAN+rVV10's value.", "in_r²SCAN+rVV10": {"geometry": {"about": "A bond here is a distance within 0.4 Å of the sum of two covalent radii, or 0.3 Å with H.", "binding": "No atom of it is within bonding distance of the surface, and it has no ordinary hydrogen bond.", "pair_that_comes_nearest_to_a_bond_ang": {"adsorbate H to surface B": 2.86}, "height_of_its_lowest_C_over_the_outermost_B_and_N_ang": 3.41, "largest_move_in_the_slab_but_for_H_ang": {"B": 0.03}, "shortest_distance_to_its_periodic_images_ang": 8.84}, "parts_of_the_energy_eV": {"straining_the_slab": 0.0, "straining_the_adsorbate": 0.0, "joining_the_two_in_those_shapes": -0.31}, "rVV10's_term_within_the_whole_eV": -0.19, "bader_charges_e": {"net_on_the_adsorbate's_atoms": -0.01}, "dipole_of_the_free_adsorbate_debye": 1.72, "shift_of_the_vacuum_level_on_adsorption_eV": 0.18, "structure": {"about": "In Å, from the slab's nearest atom, with z along the outward normal.", "cell_ang": [[12.503, 0.0, 0.0], [-6.251, 10.828, 0.0], [0.0, 0.0, 21.0]], "adsorbate": ["C -0.64 3.93 3.47", "C 0.73 3.28 3.42", "S 0.69 1.47 3.61", "H -0.55 5.01 3.35", "H -1.28 3.55 2.67", "H -1.14 3.72 4.42", "H 1.25 3.52 2.50", "H 1.36 3.62 4.25", "H -0.14 1.22 2.58"], "nearest_atoms_of_the_slab": ["N 0.00 0.00 0.00", "B -1.25 0.72 -0.01", "N 1.25 2.17 -0.03", "B 2.50 2.89 -0.02", "B 0.00 2.89 -0.03", "N 2.50 4.33 -0.01", "N 0.00 4.33 -0.02", "B 1.25 5.05 -0.01", "N -1.25 2.17 -0.01", "B 1.25 0.72 -0.01", "B -2.50 2.89 0.00", "N -2.50 4.33 0.00", "B -1.25 5.05 0.00", "N -2.50 0.00 0.01", "B 0.00 -1.44 0.01", "N -1.25 6.50 0.02", "N 3.75 2.17 0.00", "B 3.75 5.05 0.01", "N 1.25 6.50 0.01", "N -3.75 2.17 0.01", "N 2.50 0.00 0.00"]}}, "orbital_levels_from_the_vacuum_eV": {"about": "A thin slab's edges differ from a thick crystal's, and may be those of either face. An empty level within 1.2 eV of the vacuum is left out.", "r²SCAN+rVV10": {"clean_slab_over_the_whole_zone": {"highest_filled": -6.03}, "free_adsorbate": {"highest_filled": -5.78}, "clean_slab_on_the_mesh": {"highest_filled": -6.44}, "with_the_adsorbate_on_the_mesh": {"highest_filled": -5.86, "shares_of_those_on_the_adsorbate": [0.98]}}, "HSE06": {"clean_slab_over_the_whole_zone": {"highest_filled": -6.57}, "free_adsorbate": {"highest_filled": -6.4}, "clean_slab_on_the_mesh": {"highest_filled": -7.0}, "with_the_adsorbate_on_the_mesh": {"highest_filled": -6.45, "shares_of_those_on_the_adsorbate": [0.98]}}}, "runs_below": "They are those on the slab with its adsorbate, and any that ran out of memory. The references' had like inputs, and are left out with their warnings. The first steps were stopped after six on purpose, which the DFT code can call a failure.", "run_times": ["search for poses with the learned potential PET-MAD-S 1.6.0 and D3 (59 atoms): 884 s on 16 vCPUs (AMD EPYC).", "r²SCAN+rVV10 first steps from several poses in the DFT code, 3 runs (59 atoms): 108 to 203 s each on 8 vCPUs (AMD EPYC).", "r²SCAN+rVV10 relaxation, 4 runs (59 atoms): 21 to 141 s each on 8 vCPUs (AMD EPYC).", "r²SCAN+rVV10 single point, 2 runs (59 atoms): 49 to 116 s each on 8 vCPUs (AMD EPYC).", "rev-vdW-DF2 and RPBE single points (59 atoms): 27 s on 8 vCPUs (AMD EPYC).", "HSE06 single point (59 atoms): 11 s on one H200.", "ωB97M-V single point (59 atoms): 13 s on one H200."]}